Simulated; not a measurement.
{"series": "Al0.75Sc0.25N with n Y on cation sites, in a cell of 48 formula units, as a film at +1% strain", "what_changes": "the number n", "about": "These values are gathered from the members' own records, and the series may have further members that aren't given here. A pair of members is compared in the methods that have both. The methods disagree on it if two put it in opposite orders, each by more than any stated margin, and it's otherwise too close to tell if one is within that margin. Signs are counted likewise. A percentage is null where the mean size is within the margin. Agreement between methods doesn't show that they're right.", "quantities": [{"quantity": "the wurtzite phase's gap, in eV", "methods_and_checks": ["DFT, from structures that the learned potential PET-MAD proposed. Each semilocal functional has its own relaxations, and any other method is a single point on those of r²SCAN+rVV10. A film is a bulk cell, strained from its own composition's stress-free wurtzite phase. The gap counts a defect's level. The nearest checks against measurements follow. The HSE06 gap, against AlScN, AlBN, AlYN and ZnMgO films: 12% off on 13 values (mark 10%); the changes are 39% off; 7 of 8 go the right way. This missed our marks."], "members": [{"member": "n = 0 (Al36Sc12N48)", "r²SCAN+rVV10": 3.71, "r²SCAN": 3.75, "PBEsol": 3.2, "LDA": 3.15, "HSE06": 4.59}, {"member": "n = 4 (Al32Sc12Y4N48)", "r²SCAN+rVV10": 3.52, "r²SCAN": 3.56, "PBEsol": 3.02, "LDA": 2.98, "HSE06": 4.36}, {"member": "n = 8 (Al28Sc12Y8N48)", "r²SCAN+rVV10": 3.25, "r²SCAN": 3.29, "PBEsol": 2.77, "LDA": 2.71, "HSE06": 4.09}], "agreement": {"margin": 0.03, "all methods": {"on_each_member's_sign": {"agree": 3, "disagree": 0}, "on_each_pair's_order": {"agree": 3, "disagree": 0}}, "r²SCAN against r²SCAN+rVV10": {"on_each_member's_sign": {"agree": 3, "disagree": 0}, "on_each_pair's_order": {"agree": 3, "disagree": 0}, "mean_difference": 0.04, "mean_absolute_difference_as_percent_of_the_mean_size": 1.1, "mean_absolute_difference_in_changes_between_members_as_percent_of_their_mean_size": 0.0}, "PBEsol against r²SCAN+rVV10": {"on_each_member's_sign": {"agree": 3, "disagree": 0}, "on_each_pair's_order": {"agree": 3, "disagree": 0}, "mean_difference": -0.497, "mean_absolute_difference_as_percent_of_the_mean_size": 14.2, "mean_absolute_difference_in_changes_between_members_as_percent_of_their_mean_size": 6.5}, "LDA against r²SCAN+rVV10": {"on_each_member's_sign": {"agree": 3, "disagree": 0}, "on_each_pair's_order": {"agree": 3, "disagree": 0}, "mean_difference": -0.547, "mean_absolute_difference_as_percent_of_the_mean_size": 15.6, "mean_absolute_difference_in_changes_between_members_as_percent_of_their_mean_size": 4.3}, "HSE06 against r²SCAN+rVV10": {"on_each_member's_sign": {"agree": 3, "disagree": 0}, "on_each_pair's_order": {"agree": 3, "disagree": 0}, "mean_difference": 0.853, "mean_absolute_difference_as_percent_of_the_mean_size": 24.4, "mean_absolute_difference_in_changes_between_members_as_percent_of_their_mean_size": 8.7}}}, {"quantity": "the barrier to uniform reversal by the layered hexagonal structure, in meV per formula unit", "methods_and_checks": ["DFT, from structures that the learned potential PET-MAD proposed. Each semilocal functional has its own relaxations, and any other method is a single point on those of r²SCAN+rVV10. A film is a bulk cell, strained from its own composition's stress-free wurtzite phase. A barrier is its top over the starting state, so it leaves out the larger climb from any lower structure on the way. Barriers have no measured values. The nearest checks against measurements follow, for r²SCAN+rVV10. The steepest slope of a uniform reversal's energy against its polarisation, in stress-free cells, against alloy films' coercive fields: 4.0 times as large on 9 values (mark 50%). This missed our marks. In clamped AlScN it's 6 times. Films switch by nuclei and moving walls. That slope's relative changes, against those of coercive fields: the changes are 39% off; 12 of 14 go the right way. This met our marks."], "members": [{"member": "n = 0 (Al36Sc12N48)", "r²SCAN+rVV10": 215.5, "r²SCAN": 225.4, "PBEsol": 175.9, "LDA": 170.3, "HSE06": 214.1}, {"member": "n = 4 (Al32Sc12Y4N48)", "r²SCAN+rVV10": 214.0, "r²SCAN": 223.3, "PBEsol": 171.8, "LDA": 168.5, "HSE06": 210.6}, {"member": "n = 8 (Al28Sc12Y8N48)", "r²SCAN+rVV10": 184.8, "r²SCAN": 194.6, "PBEsol": 142.3, "LDA": 137.7, "HSE06": 181.1}], "agreement": {"margin": 2.0, "all methods": {"on_each_member's_sign": {"agree": 3, "disagree": 0}, "on_each_pair's_order": {"agree": 2, "disagree": 0, "too_close_to_tell": 1}}, "r²SCAN against r²SCAN+rVV10": {"on_each_member's_sign": {"agree": 3, "disagree": 0}, "on_each_pair's_order": {"agree": 2, "disagree": 0, "too_close_to_tell": 1}, "mean_difference": 9.67, "mean_absolute_difference_as_percent_of_the_mean_size": 4.7, "mean_absolute_difference_in_changes_between_members_as_percent_of_their_mean_size": 2.0}, "PBEsol against r²SCAN+rVV10": {"on_each_member's_sign": {"agree": 3, "disagree": 0}, "on_each_pair's_order": {"agree": 2, "disagree": 0, "too_close_to_tell": 1}, "mean_difference": -41.4, "mean_absolute_difference_as_percent_of_the_mean_size": 20.2, "mean_absolute_difference_in_changes_between_members_as_percent_of_their_mean_size": 9.4}, "LDA against r²SCAN+rVV10": {"on_each_member's_sign": {"agree": 3, "disagree": 0}, "on_each_pair's_order": {"agree": 2, "disagree": 0, "too_close_to_tell": 1}, "mean_difference": -45.9, "mean_absolute_difference_as_percent_of_the_mean_size": 22.4, "mean_absolute_difference_in_changes_between_members_as_percent_of_their_mean_size": 6.2}, "HSE06 against r²SCAN+rVV10": {"on_each_member's_sign": {"agree": 3, "disagree": 0}, "on_each_pair's_order": {"agree": 2, "disagree": 0, "too_close_to_tell": 1}, "mean_difference": -2.83, "mean_absolute_difference_as_percent_of_the_mean_size": 1.4, "mean_absolute_difference_in_changes_between_members_as_percent_of_their_mean_size": 7.5}}}, {"quantity": "the barrier on the lowest free path found, in meV per formula unit", "methods_and_checks": ["DFT, from structures that the learned potential PET-MAD proposed. Each semilocal functional has its own relaxations, and any other method is a single point on those of r²SCAN+rVV10. A film is a bulk cell, strained from its own composition's stress-free wurtzite phase. A barrier is its top over the starting state, so it leaves out the larger climb from any lower structure on the way. On a free path the rows of atoms needn't reverse in step, so its barrier depends on the cell's size. The main method is r²SCAN+rVV10. The other methods have only the saddle that is highest in the main one. Barriers have no measured values. The nearest checks against measurements follow, for r²SCAN+rVV10. The steepest slope of a uniform reversal's energy against its polarisation, in stress-free cells, against alloy films' coercive fields: 4.0 times as large on 9 values (mark 50%). This missed our marks. In clamped AlScN it's 6 times. Films switch by nuclei and moving walls. That slope's relative changes, against those of coercive fields: the changes are 39% off; 12 of 14 go the right way. This met our marks."], "members": [{"member": "n = 0 (Al36Sc12N48)", "r²SCAN+rVV10": 71.0, "r²SCAN": 69.3, "PBEsol": 67.4, "LDA": 69.2, "HSE06": 68.6}, {"member": "n = 4 (Al32Sc12Y4N48)", "r²SCAN+rVV10": 60.4, "r²SCAN": 58.2, "PBEsol": 56.0, "LDA": 58.3, "HSE06": 56.6}, {"member": "n = 8 (Al28Sc12Y8N48)", "r²SCAN+rVV10": 43.0, "r²SCAN": 41.8, "PBEsol": 38.9, "LDA": 39.6, "HSE06": 40.3}], "agreement": {"margin": 2.0, "all methods": {"on_each_member's_sign": {"agree": 3, "disagree": 0}, "on_each_pair's_order": {"agree": 3, "disagree": 0}}, "r²SCAN against r²SCAN+rVV10": {"on_each_member's_sign": {"agree": 3, "disagree": 0}, "on_each_pair's_order": {"agree": 3, "disagree": 0}, "mean_difference": -1.7, "mean_absolute_difference_as_percent_of_the_mean_size": 2.9, "mean_absolute_difference_in_changes_between_members_as_percent_of_their_mean_size": 3.6}, "PBEsol against r²SCAN+rVV10": {"on_each_member's_sign": {"agree": 3, "disagree": 0}, "on_each_pair's_order": {"agree": 3, "disagree": 0}, "mean_difference": -4.03, "mean_absolute_difference_as_percent_of_the_mean_size": 6.9, "mean_absolute_difference_in_changes_between_members_as_percent_of_their_mean_size": 2.9}, "LDA against r²SCAN+rVV10": {"on_each_member's_sign": {"agree": 3, "disagree": 0}, "on_each_pair's_order": {"agree": 3, "disagree": 0}, "mean_difference": -2.43, "mean_absolute_difference_as_percent_of_the_mean_size": 4.2, "mean_absolute_difference_in_changes_between_members_as_percent_of_their_mean_size": 5.7}, "HSE06 against r²SCAN+rVV10": {"on_each_member's_sign": {"agree": 3, "disagree": 0}, "on_each_pair's_order": {"agree": 3, "disagree": 0}, "mean_difference": -2.97, "mean_absolute_difference_as_percent_of_the_mean_size": 5.1, "mean_absolute_difference_in_changes_between_members_as_percent_of_their_mean_size": 5.0}}}, {"quantity": "the polarisation that reverses by the layered hexagonal structure, in μC/cm²", "methods_and_checks": ["DFT, from structures that the learned potential PET-MAD proposed. Each semilocal functional has its own relaxations, and any other method is a single point on those of r²SCAN+rVV10. A film is a bulk cell, strained from its own composition's stress-free wurtzite phase. The nearest checks against measurements follow, for r²SCAN+rVV10. The polarisation, against the remanent one of AlScN, AlBN, AlYN, AlGdN, GaScN and ZnMgO films: 7% off on 15 values (mark 10%); the changes are 37% off; 6 of 6 go the right way. This met our marks."], "members": [{"member": "n = 0 (Al36Sc12N48)", "r²SCAN+rVV10": 110.6, "r²SCAN": 111.2, "PBEsol": 108.8, "LDA": 109.4}, {"member": "n = 4 (Al32Sc12Y4N48)", "r²SCAN+rVV10": 102.3, "r²SCAN": 103.0, "PBEsol": 99.9, "LDA": 100.3}, {"member": "n = 8 (Al28Sc12Y8N48)", "r²SCAN+rVV10": 93.1, "r²SCAN": 94.2, "PBEsol": 89.9, "LDA": 89.5}], "agreement": {"margin": 0.3, "all methods": {"on_each_member's_sign": {"agree": 3, "disagree": 0}, "on_each_pair's_order": {"agree": 3, "disagree": 0}}, "r²SCAN against r²SCAN+rVV10": {"on_each_member's_sign": {"agree": 3, "disagree": 0}, "on_each_pair's_order": {"agree": 3, "disagree": 0}, "mean_difference": 0.8, "mean_absolute_difference_as_percent_of_the_mean_size": 0.8, "mean_absolute_difference_in_changes_between_members_as_percent_of_their_mean_size": 2.9}, "PBEsol against r²SCAN+rVV10": {"on_each_member's_sign": {"agree": 3, "disagree": 0}, "on_each_pair's_order": {"agree": 3, "disagree": 0}, "mean_difference": -2.47, "mean_absolute_difference_as_percent_of_the_mean_size": 2.4, "mean_absolute_difference_in_changes_between_members_as_percent_of_their_mean_size": 8.0}, "LDA against r²SCAN+rVV10": {"on_each_member's_sign": {"agree": 3, "disagree": 0}, "on_each_pair's_order": {"agree": 3, "disagree": 0}, "mean_difference": -2.27, "mean_absolute_difference_as_percent_of_the_mean_size": 2.2, "mean_absolute_difference_in_changes_between_members_as_percent_of_their_mean_size": 13.7}}}]}